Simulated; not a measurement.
{"formula": "Bi2O3", "space_group": "P2_1/c", "property": "point defect", "of": {"defect": "C on O's site", "site": ["O", "4e", 0.2217, 0.0466, 0.3434]}, "method": {"name": "DD-RSH-CAM supercell at one k-point, with the atoms held where r²SCAN left them after a search in PBEsol, and corrected for its size", "program": "VASP 6.6.1, with our DFT code for the band gap and the permittivities, and pydefect 0.10.1 for the correction", "known_error": "Four deep acceptors' levels were 0.4 to 1.2 eV deeper than measured."}, "notes": ["In our tests on nine oxides of Zn, Cd or main-group metals, DD-RSH-CAM's gap was always wider than the measured one, by 0.7 eV on average. So this gap may be too wide, and levels may lie nearer one edge or both than is given.", "The remaining notes are on the crystal's structure and ground state.", "With spin–orbit coupling a gap in r²SCAN is usually too narrow, so it needn't be nearer the real one than the gap without."], "caution": "Some of these results are doubtful; see the notes after them.", "structure": {"cell": {"a": 9.309, "b": 7.342, "c": 10.114, "beta": 102.54}, "sites": [["Bi", "4e", 0.073, 0.1275, 0.1643], ["Bi", "4e", 0.2103, 0.5943, 0.0732], ["Bi", "4e", 0.2909, 0.1152, 0.9335], ["Bi", "4e", 0.4149, 0.5958, 0.8189], ["O", "4e", 0.0712, 0.1324, 0.825], ["O", "4e", 0.2163, 0.5614, 0.5748], ["O", "4e", 0.2217, 0.0466, 0.3434], ["O", "4e", 0.2683, 0.1966, 0.6136], ["O", "4e", 0.3068, 0.6419, 0.2838], ["O", "4e", 0.4187, 0.6481, 0.0304]], "relaxed_in": "r²SCAN", "starting_structure": "a calculated one from the Materials Project"}, "values": {"host_band_gap_eV": 3.9, "stable_charges": [4, -2], "further_charges_may_be_stable": true, "transition_levels": [{"charges": "+4/-2", "above_valence_band_eV": 2.76, "below_conduction_band_eV": 1.13}]}, "ground_state": {"method": "r²SCAN", "program": "our DFT code", "energy_above_hull_meV_per_atom": 10, "magnetic_order": "none"}, "notes_on_the_results": {"notes": ["Charges from +4 to −2 were calculated, in a supercell of 80 atoms whose images lie 11.9 Å apart. There, at one mean-value k-point, away from Γ, VASP relaxed 25 defect structures with PBEsol, and then, with r²SCAN, the best at each charge that the defect held. A relaxation stops, often at its first step in the second functional, once it is predicted to gain under 4 meV more in the first or 8 meV in the second, and that gain is counted. One that runs out of steps may have up to 50 meV left. The size correction (after Kumagai and Oba) uses a static permittivity of 22 to 86 by axis. Of three sites it is on the one that is lowest at a charge of −2, by 0.26 and 0.30 eV in PBEsol. Its other charges were started only there, and on another site its levels may differ. Of the six sites that O has, only three were calculated.", "VASP then ran DD-RSH-CAM on eight of the defect's structures and on the perfect cell, with the atoms held. Those are the states that were stable in r²SCAN or might become so, and the hybrid hasn't tested any other charge. The valence-band top is the perfect cell's highest level, moved by r²SCAN's step from its k-point to the true top, and the gap of 3.9 eV is DD-RSH-CAM's by our DFT code. These values leave out spin–orbit coupling, which narrows the ground state's gap by 0.24 eV. DD-RSH-CAM's share of exact exchange falls from 100% at short range to 18% at long range, which is the inverse of the crystal's electronic permittivity, and is half way between at 0.4 Å.", "As the Fermi level rises through the gap, the defect's charge goes from +4 to −2. (+4/−2) lies 2.76 eV above the valence-band top and 1.13 eV below the conduction-band bottom. It takes more than one electron at once (negative U), and there the charge +3 lies 0.36 eV higher, +2 lies 1.04 eV higher, +1 lies 0.34 eV higher, 0 lies 0.44 eV higher and −1 lies 0.87 eV higher.", "Counting from the valence-band top, the study from r²SCAN's energies, in HSE06's gap of 3.3 eV, has (+4/−2) at 2.11 eV. That puts (+4/−2) 1.22 eV below HSE06's conduction-band bottom.", "At a charge of −2, it has 4 Bi at 2.19 to 2.38 Å, where O had 3 Bi at 2.11 to 2.57 Å, and lies 0.3 Å off the site, and one O atom has moved 0.9 Å off its site. At a charge of +4, it has 2 O at 1.25 to 1.30 Å, where O had 3 Bi at 2.11 to 2.57 Å (of which 3 Bi are now 2.45 to 3.33 Å away), and lies 1.0 Å off the site, and one O atom has moved 1.3 Å towards the defect's site.", "At a charge of +3, DD-RSH-CAM leaves a force of 1.8 eV/Å, net of any in the perfect cell, on an atom of a localised state that misses being stable by 0.36 eV, so that state might gain up to some tenths of an eV by relaxing.", "No charge more positive than +4 was calculated, though it may reach one, so a level may be missing. Only the nearest neighbours are listed, so longer bonds may be left out.", "The remaining notes are on the crystal's structure and ground state.", "The crystal lies 10 meV per atom above another structure of this formula, a measured one (COD 1526458) in space group P2_1/c too but with its atoms arranged differently.", "The ground state's band edges weren't searched for again with spin–orbit coupling, so its gap with that may be too wide.", "Without spin–orbit coupling, a wide gap in r²SCAN of an oxide of Bi is typically within about 10% of the measured edge of absorption."]}, "run_times": {"this_property": ["Our DFT code, r²SCAN DFPT permittivity and Born charges with their ground state (40 atoms, 24 k-points, further k-points of its own for the field's response): 85 s on 16 vCPUs (AMD EPYC).", "Our DFT code, RPA@r²SCAN dielectric matrix at one q-point with its ground state (40 atoms, 2 k-points, 2,815 empty bands, 100 eV screening cutoff): 4.5 min on 16 vCPUs (AMD EPYC).", "Our DFT code, DD-RSH-CAM single point (40 atoms, 18 k-points): 4.1 min on 32 vCPUs (AMD EPYC).", "Our DFT code, DD-RSH-CAM's screened stand-in single point with band energies (40 atoms, 18 k-points, bands at 3 k-points): 6.3 min on 32 vCPUs (AMD EPYC).", "Our DFT code, r²SCAN single point, 2 runs (40 atoms): 8 s (18 k-points) and 15 s (60 k-points) on 16 vCPUs (AMD EPYC).", "Our DFT code, HSE06 single point with band energies (40 atoms, 18 k-points, bands at 3 k-points): 5.5 min on 32 vCPUs (AMD EPYC).", "Our DFT code, r²SCAN single point with band energies (40 atoms, 36 k-points, bands at 4 k-points): 13 s on 16 vCPUs (AMD EPYC).", "Our DFT code, r²SCAN DFPT Γ-point phonons, permittivity and Born charges with their ground state (40 atoms, 24 k-points, further k-points of its own for the field's response): 4.1 min on 16 vCPUs (AMD EPYC).", "Our DFT code, r²SCAN DFPT Γ-point phonons with their ground state (40 atoms, 90 k-points): 15 min on 16 vCPUs (AMD EPYC).", "pydefect, finite-size charge corrections, 37 runs: 2 to 4 s each on 4 vCPUs (AMD EPYC), summing to 94 s.", "Its runs, timed or not, include those on the perfect crystal, and the semilocal search for the defect's structures."]}}